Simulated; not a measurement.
{"formula": "Sr2Zn3Ge", "space_group": "Fmmm", "property": "orbital make-up of the electronic states", "method": {"name": "r²SCAN, with Löwdin's projections of the states", "program": "our DFT code", "known_error": "In our tests on 61 crystals, our DFT code and VASP agreed within 0.05 eV on a centre and 1 point on a share nine times in ten, but another choice of orbitals often changes a share by 10 to 60% of itself, and typically moves a centre by 0.1 eV, or by 0.3 for an early metal's d and 0.7 for a metal's p."}, "notes": ["Our DFT code projects the states on free atoms' orbitals, made orthogonal by Löwdin's method, and our own script averages over energy, so counts and shares are approximate.", "A shell's centre is the mean energy of the middle 80% of its filled states, over all its element's atoms, and its marks are the means around their 10% and 90% points. Its count includes its share of the bonds, so a formally empty shell has one too.", "In our tests against measurement (in arXiv:1505.05245 and arXiv:2007.11150), r²SCAN put the d states of Zn and Cd 1.6 to 3.2 eV too high.", "Energies are from the Fermi level, and states are counted down to −17 eV. A shell may have gaps between its marks, so its centre is a mean and needn't be a level. Weight in a distant band can pull a mark far out, and the centre too.", "Densities of states are of both spins, and are converged to about 5%, except beside narrow peaks and in dips. Those at the Fermi level are averaged over about 0.1 eV, so beside a steep edge they take in its tail.", "The empty d shell of Sr is projected on for the shares, and not for the counts.", "The d shell of Sr is wide enough to take in part of the neighbours' states, so its weight at the Fermi level can be too high."], "caution": "Some of these results are doubtful; see the notes after them.", "structure": {"cell": {"a": 8.681, "b": 8.93, "c": 15.28}, "sites": [["Sr", "8f", 0.25, 0.25, 0.25], ["Sr", "8g", 0.24, 0, 0], ["Zn", "8i", 0, 0, 0.169], ["Zn", "16m", 0, 0.2451, 0.4171], ["Ge", "8i", 0, 0, 0.3343]], "relaxed_in": "r²SCAN", "starting_structure": "a calculated one from the Alexandria database"}, "values": {"filled_shells": {"Zn 3d": {"electrons_per_atom": 10.0, "centre_eV": -7.38, "lower_mark_eV": -7.7, "upper_mark_eV": -7.1}, "Ge 4s": {"electrons_per_atom": 1.8, "centre_eV": -8.18, "lower_mark_eV": -9.2, "upper_mark_eV": -3.5}, "Ge 4p": {"electrons_per_atom": 4.3, "centre_eV": -1.95, "lower_mark_eV": -4.8, "upper_mark_eV": -0.5}}, "states_at_the_fermi_level_per_eV_per_atom": 0.44, "mean_states_per_eV_per_atom_in_ranges_from_the_fermi_level": {"−1.5 to 0 eV": 0.5, "−0.3 to 0 eV": 0.51, "0 to 0.3 eV": 0.45, "0 to 1.5 eV": 0.47}, "shares_at_the_fermi_level_percent": {"Sr 4d": 41, "Ge 4p": 16, "Ge 4s": 1, "Zn 3d": 1, "the rest": 42}, "states_at_the_fermi_level_per_eV_per_atom_of_its_element": {"Sr 4d": 0.53, "Zn 3d": 0.006, "Ge 4s": 0.02, "Ge 4p": 0.42}}, "ground_state": {"method": "r²SCAN", "program": "our DFT code", "energy_above_hull_meV_per_atom": 42, "magnetic_order": "none"}, "notes_on_the_results": {"notes": ["Within 1.5 eV of the Fermi level the density of states, per eV and atom and averaged over about 0.1 eV, is highest (0.79) at −1.20 eV. It stays above half of that from −1.88 to −1.02 eV, which reaches beyond those 1.5 eV. Within 1.5 eV of the Fermi level it is lowest (0.19) at −0.80 eV.", "The rest of the states lies in shells that aren't named, such as most elements' outer s, or in no orbital, as between the atoms. At the Fermi level it is so large that the named shells are a poor description. Most metals' empty p shells aren't projected on, so their neighbours' counts and shares take in part of that weight.", "The remaining notes are on the crystal's structure and ground state.", "Another structure of this formula, one from Alexandria in space group Pmm2, lies 6 meV per atom below the crystal."]}, "run_times": {"this_property": ["Our DFT code, r²SCAN single point with density of states, 2 runs (12 atoms, 6×6×6 k-mesh, 12×12×12 k-mesh for the density of states): 26 to 72 s each on 16 vCPUs.", "Of these, the runs added for the analysis of the shells (methods run: r²SCAN) used 19 vCPU-minutes.", "Of these, the runs added for the analysis of the Fermi level (methods run: r²SCAN) used 6.9 vCPU-minutes.", "A calculation may also rest on runs that weren't added for it."]}}